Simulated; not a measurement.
{"material": "amorphous SiO₂/largely crystalline HfO₂ with an oxide layer of 75% Mg and 25% Ca", "family": "dipole layers between amorphous silica and largely crystalline hafnia", "design": {"dopant": "Mg", "codopant": "Ca", "share": 25}, "added_cations_1e14_per_cm2": {"Ca": 1.81, "Mg": 5.44}, "method": "Learned potentials made this structure. NEP89 quenched the two films, and PET-MAD relaxed them, and then, with every mass set to 25 u, melted the middle of the stack at 5000 K, held it at 3200 K for 4.5 ps, cooled it to 1400 K in 9 ps and then to 100 K, and relaxed it. r²SCAN at 500 eV (PAW, Γ point, dipole correction) then relaxed it for up to 12 steps, towards 0.12 eV/Å. Atoms tagged 0 stayed where the potentials put them, and those tagged 2 moved as one body. The undoped stacks' and crystalline oxides' values were calculated beforehand in the DFT code, with the same PAW files. A threshold shift is the vacuum step of a blank, which is the same stack with a layer of HfO₂, less this stack's.", "check_against_measurements": "This method missed its check: for six elements, differences between mean shifts were 0.32 V off, where 0.25 was allowed and predicting no change gives 0.44. That supports a large change's direction, and not its size. The other quantities are unchecked. No measured shift was compared for Ca.", "limits": "There is no silicon channel, gate metal or fixed charge, and the layer was put at the interface by hand. The potentials have no explicit long-range electrostatics. PET-MAD's energies favour large dipoles more than r²SCAN's do, so it probably exaggerates differences between layers. The slab's free faces can set its gap. The melt's height is fixed by an assumed volume for each oxide, which the added thickness mostly repeats.", "note": "This is one small glass. Its step scatters from glass to glass by 0.6 to 1.2 V, depending on the layer, so only the mean of many is a prediction. A state's shares are as the DFT code divides it among the atoms, and another division would give other shares.", "zero_of_the_shifts": "The blank only adds HfO₂ to HfO₂, which should shift nothing, yet its vacuum step lies 0.26 ± 0.05 V from that of the stack with no layer, for an unknown cause. So the zero of these shifts is unsure by about that much, and those from the blank were mostly more negative than the measured ones.", "threshold_shift_of_all_cells_V": {"mean": -0.391, "standard_error": 0.074, "cells": 128, "mean_from_the_stack_with_no_layer": -0.126}, "r2SCAN": {"vacuum_step_hafnia_less_silica_eV": -0.961, "slab_gap_eV": 3.879, "highest_filled_state_shares": {"O": 0.93, "Si": 0.0, "Hf": 0.05, "Mg": 0.03, "Ca": 0.0}, "lowest_empty_state_shares": {"O": 0.49, "Si": 0.01, "Hf": 0.45, "Mg": 0.02, "Ca": 0.02}, "threshold_shift_V": -0.714, "largest_force_left_eV_per_angstrom": 1.064, "dopants": {"Ca": {"effective_coordination_number": 5.56, "oxygen_bond_angstrom": 2.414, "share_of_its_oxygens_on_Si": 0.5, "share_of_its_oxygens_on_Hf": 0.79}, "Mg": {"effective_coordination_number": 4.34, "oxygen_bond_angstrom": 2.012, "share_of_its_oxygens_on_Si": 0.39, "share_of_its_oxygens_on_Hf": 0.78}}, "Si_O_Si_bridges": 42, "oxygens_on_one_Si": 13, "O_O_bonds": 0}, "structure_from_the_learned_potentials": {"cell_angstrom": [10.5, 10.5, 28.0], "elements": "O O O Si O O O Si Si Si O O O O Si O O O O O O O O O O Si Si O O O Si Si O Si O O Si O O O Si Si Si O Si O O Si O O O O O O O O Si O Si O O Si Si O Si O Si Si O Si O O O Hf O O Hf O O Hf O O O Hf O O Hf Hf Hf O O Hf Hf O O O Hf Hf O O O O O O O Hf O Hf Hf Hf O O O O O O O Hf O O Hf O O Hf O Hf O O O Hf Hf O Hf O O O O O O O O Hf Hf O Mg O Mg O O Ca Mg Mg O O Mg Ca O O Mg O", "tags": "1001110110101101100000101001101011100010000010100111001000101100001101112212211111121222211122112122221221111212122211112211211111112121122221211111111111111111", "positions_angstrom": [[6.995, 0.741, 11.778], [8.244, 7.063, 5.011], [1.873, 1.411, 6.83], [3.35, 2.95, 11.945], [1.612, 2.764, 15.04], [2.348, 6.253, 10.013], [1.326, 9.439, 7.099], [6.468, 5.217, 10.458], [9.743, 2.718, 9.426], [7.905, 9.722, 8.306], [7.332, 3.001, 12.816], [9.821, 8.393, 6.289], [5.358, 6.111, 11.216], [0.727, 5.226, 12.047], [4.308, 3.884, 6.219], [1.817, 2.451, 12.386], [5.771, 3.784, 9.953], [9.495, 9.501, 8.636], [7.973, 9.884, 5.095], [5.726, 4.216, 5.496], [7.394, 2.097, 5.363], [3.8, 10.243, 7.324], [8.797, 10.287, 14.985], [7.485, 3.846, 7.412], [8.452, 9.122, 12.2], [7.238, 3.66, 5.799], [0.405, 1.994, 6.579], [0.422, 2.28, 10.403], [7.716, 5.054, 11.517], [1.698, 5.361, 7.566], [1.755, 1.124, 14.802], [2.68, 9.256, 7.947], [3.303, 3.602, 10.452], [1.835, 9.333, 11.057], [8.327, 2.219, 10.126], [7.784, 0.582, 7.425], [1.443, 4.853, 6.035], [3.001, 4.612, 5.525], [3.589, 4.045, 13.099], [8.394, 4.509, 5.021], [8.338, 4.94, 8.27], [3.43, 1.327, 7.22], [1.965, 6.646, 8.505], [0.536, 7.417, 8.562], [7.198, 9.676, 11.353], [4.382, 4.26, 7.823], [9.477, 4.297, 9.215], [0.031, 8.687, 7.692], [7.431, 8.528, 7.268], [2.357, 9.54, 9.531], [3.178, 9.338, 11.988], [5.809, 9.017, 11.886], [0.649, 3.451, 5.942], [0.347, 5.81, 5.232], [7.172, 9.63, 9.725], [4.195, 2.248, 6.132], [9.213, 5.822, 5.547], [9.158, 5.789, 7.174], [7.681, 4.602, 13.086], [9.852, 1.128, 5.699], [0.992, 7.965, 11.397], [0.538, 1.538, 11.877], [8.248, 0.815, 5.872], [3.086, 7.684, 7.886], [8.273, 8.459, 5.852], [10.147, 2.132, 7.975], [1.599, 6.397, 11.483], [4.344, 3.38, 9.219], [3.798, 1.894, 8.692], [7.983, 2.007, 11.7], [0.773, 10.474, 11.45], [7.254, 5.791, 9.14], [9.208, 1.089, 20.713], [5.284, 9.925, 21.414], [5.286, 2.687, 18.989], [4.01, 2.783, 22.612], [5.483, 6.246, 21.102], [4.534, 7.452, 13.991], [9.463, 7.987, 20.297], [6.671, 6.108, 18.062], [10.316, 6.0, 18.956], [7.618, 2.285, 15.835], [5.932, 10.103, 14.357], [2.904, 7.808, 22.358], [0.038, 7.536, 16.736], [1.116, 4.459, 20.919], [5.377, 2.713, 21.071], [7.838, 1.046, 22.25], [0.446, 6.455, 20.901], [4.36, 1.706, 12.035], [5.298, 4.571, 16.982], [4.577, 0.032, 13.056], [2.664, 4.462, 22.221], [3.464, 9.763, 22.807], [9.072, 3.957, 20.466], [7.297, 6.736, 19.922], [0.045, 2.657, 21.178], [4.438, 0.693, 18.557], [6.083, 8.194, 21.903], [6.932, 6.033, 22.599], [3.87, 4.366, 20.576], [6.398, 4.431, 20.695], [7.32, 7.94, 17.554], [8.798, 9.567, 22.212], [1.209, 8.404, 21.449], [9.784, 5.956, 15.338], [10.229, 9.606, 18.522], [2.572, 7.455, 14.559], [9.448, 4.276, 18.427], [8.059, 7.668, 21.773], [5.731, 0.95, 17.078], [9.206, 2.716, 22.731], [1.215, 0.728, 16.343], [1.533, 2.792, 22.784], [1.634, 6.217, 22.663], [1.188, 0.8, 21.243], [0.565, 0.773, 13.742], [9.201, 7.755, 18.222], [10.232, 3.946, 16.545], [1.744, 7.808, 18.826], [10.295, 9.896, 20.65], [3.937, 7.836, 20.7], [3.01, 9.982, 17.958], [6.382, 2.887, 17.171], [6.221, 0.103, 22.989], [3.926, 4.273, 18.509], [5.231, 9.566, 19.354], [3.123, 2.342, 17.982], [1.293, 5.859, 14.887], [1.363, 2.761, 17.182], [1.388, 9.18, 17.176], [2.813, 7.663, 16.517], [7.97, 4.359, 22.097], [1.193, 8.889, 14.711], [6.501, 0.984, 20.685], [9.115, 7.507, 14.333], [7.49, 4.085, 18.307], [6.731, 2.798, 22.58], [9.362, 6.092, 22.109], [3.887, 0.986, 20.736], [4.089, 6.074, 22.62], [9.854, 9.331, 13.754], [2.763, 1.182, 22.382], [2.194, 4.642, 17.654], [3.73, 8.182, 18.798], [4.807, 6.24, 18.882], [7.045, 0.382, 15.67], [9.063, 4.584, 13.978], [8.598, 5.893, 17.055], [9.443, 2.32, 14.722], [1.641, 4.316, 13.58], [4.361, 7.711, 11.743], [0.223, 2.694, 18.857], [6.586, 5.463, 13.871], [1.534, 6.403, 17.532], [6.753, 7.958, 13.997], [9.462, 1.782, 12.39], [2.839, 6.616, 12.53], [4.765, 5.558, 13.15], [3.188, 0.539, 14.415]]}, "structure_after_r2SCAN": {"cell_angstrom": [10.5, 10.5, 28.0], "elements": "O O O Si O O O Si Si Si O O O O Si O O O O O O O O O O Si Si O O O Si Si O Si O O Si O O O Si Si Si O Si O O Si O O O O O O O O Si O Si O O Si Si O Si O Si Si O Si O O O Hf O O Hf O O Hf O O O Hf O O Hf Hf Hf O O Hf Hf O O O Hf Hf O O O O O O O Hf O Hf Hf Hf O O O O O O O Hf O O Hf O O Hf O Hf O O O Hf Hf O Hf O O O O O O O O Hf Hf O Mg O Mg O O Ca Mg Mg O O Mg Ca O O Mg O", "tags": "1001110110101101100000101001101011100010000010100111001000101100001101112212211111121222211122112122221221111212122211112211211111112121122221211111111111111111", "positions_angstrom": [[6.951, 0.676, 11.773], [8.244, 7.063, 5.011], [1.873, 1.411, 6.83], [3.409, 2.925, 11.882], [1.739, 2.809, 14.872], [2.383, 6.257, 10.0], [1.326, 9.439, 7.099], [6.488, 5.163, 10.424], [9.725, 2.698, 9.421], [7.905, 9.722, 8.306], [7.354, 2.92, 12.811], [9.821, 8.393, 6.289], [5.397, 6.036, 11.213], [0.799, 5.23, 12.043], [4.308, 3.884, 6.219], [1.891, 2.4, 12.296], [5.809, 3.732, 9.915], [9.495, 9.501, 8.636], [7.973, 9.884, 5.095], [5.726, 4.216, 5.496], [7.394, 2.097, 5.363], [3.8, 10.243, 7.324], [8.87, 10.188, 14.846], [7.485, 3.846, 7.412], [8.612, 9.179, 11.972], [7.238, 3.66, 5.799], [0.405, 1.994, 6.579], [0.401, 2.275, 10.404], [7.746, 4.96, 11.457], [1.698, 5.361, 7.566], [1.887, 1.199, 14.583], [2.68, 9.256, 7.947], [3.327, 3.639, 10.42], [1.927, 9.32, 11.063], [8.308, 2.163, 10.104], [7.784, 0.582, 7.425], [1.443, 4.853, 6.035], [3.001, 4.612, 5.525], [3.672, 3.996, 13.052], [8.394, 4.509, 5.021], [8.338, 4.94, 8.27], [3.43, 1.327, 7.22], [1.965, 6.646, 8.505], [0.536, 7.417, 8.562], [7.239, 9.624, 11.301], [4.382, 4.26, 7.823], [9.453, 4.278, 9.227], [0.031, 8.687, 7.692], [7.431, 8.528, 7.268], [2.413, 9.525, 9.533], [3.288, 9.308, 11.972], [5.902, 8.92, 11.88], [0.649, 3.451, 5.942], [0.347, 5.81, 5.232], [7.119, 9.63, 9.685], [4.195, 2.248, 6.132], [9.213, 5.822, 5.547], [9.158, 5.789, 7.174], [7.733, 4.527, 13.019], [9.852, 1.128, 5.699], [1.075, 7.962, 11.434], [0.566, 1.499, 11.853], [8.248, 0.815, 5.872], [3.086, 7.684, 7.886], [8.273, 8.459, 5.852], [10.147, 2.132, 7.975], [1.675, 6.393, 11.479], [4.363, 3.37, 9.202], [3.798, 1.894, 8.692], [7.976, 1.924, 11.673], [0.844, 10.451, 11.393], [7.252, 5.798, 9.125], [9.334, 1.176, 20.368], [5.411, 10.013, 21.069], [5.339, 2.696, 18.61], [4.137, 2.87, 22.267], [5.61, 6.333, 20.756], [4.634, 7.336, 14.107], [9.519, 8.102, 19.945], [6.58, 6.154, 17.555], [10.053, 5.987, 18.669], [7.892, 2.026, 16.158], [6.036, 10.075, 14.313], [3.03, 7.896, 22.013], [0.075, 7.544, 16.568], [1.242, 4.546, 20.574], [5.504, 2.8, 20.726], [7.964, 1.133, 21.904], [0.573, 6.542, 20.556], [4.444, 1.7, 11.906], [5.227, 4.58, 16.572], [4.764, 0.036, 12.942], [2.79, 4.549, 21.876], [3.591, 9.85, 22.462], [9.107, 3.955, 20.119], [7.362, 6.889, 19.348], [0.172, 2.744, 20.833], [4.29, 0.662, 18.25], [6.21, 8.281, 21.558], [7.059, 6.121, 22.254], [3.996, 4.453, 20.231], [6.525, 4.519, 20.349], [7.261, 8.002, 16.859], [8.924, 9.654, 21.867], [1.336, 8.491, 21.104], [9.871, 5.922, 15.118], [10.352, 9.562, 18.195], [2.674, 7.446, 14.504], [9.305, 4.259, 18.107], [8.185, 7.755, 21.428], [5.431, 1.026, 16.624], [9.333, 2.803, 22.386], [1.303, 0.767, 16.097], [1.659, 2.879, 22.438], [1.761, 6.304, 22.317], [1.314, 0.887, 20.898], [0.632, 0.807, 13.614], [9.086, 7.724, 17.941], [10.287, 4.034, 16.276], [1.865, 7.02, 19.092], [10.422, 9.983, 20.305], [4.064, 7.923, 20.355], [2.749, 9.868, 18.001], [6.293, 2.859, 16.833], [6.348, 0.19, 22.644], [3.95, 4.32, 18.209], [5.327, 9.699, 18.981], [2.993, 2.366, 18.042], [1.412, 5.887, 14.79], [1.389, 2.847, 16.985], [1.293, 9.318, 16.75], [2.74, 7.755, 16.496], [8.096, 4.447, 21.752], [1.279, 8.912, 14.566], [6.627, 1.072, 20.34], [9.219, 7.481, 14.085], [7.345, 4.229, 17.926], [6.858, 2.886, 22.234], [9.489, 6.179, 21.764], [4.014, 1.074, 20.39], [4.215, 6.161, 22.275], [9.916, 9.296, 13.547], [2.89, 1.269, 22.037], [2.288, 4.645, 17.224], [3.538, 8.014, 18.525], [4.822, 6.262, 18.524], [7.128, 0.183, 15.786], [9.144, 4.496, 13.831], [8.561, 5.933, 16.671], [9.425, 2.225, 14.656], [1.749, 4.316, 13.523], [4.46, 7.659, 11.68], [0.189, 2.748, 18.56], [6.672, 5.362, 13.87], [1.451, 6.331, 17.335], [6.833, 7.915, 14.348], [9.449, 1.655, 12.335], [2.944, 6.608, 12.5], [4.846, 5.509, 13.173], [3.303, 0.56, 14.246]]}, "run_times": ["melt and quench of 2 cells with the learned potential PET-MAD, 64 runs (160 atoms): 2,763 to 6,867 s each on 4 vCPUs (AMD EPYC).", "r²SCAN relaxation, 128 runs (160 atoms): 96 to 1,149 s each on 16 vCPUs (AMD EPYC, Intel Xeon).", "HSE06 single point, 4 runs (160 atoms): 396 to 776 s each on 16 vCPUs (AMD EPYC, Intel Xeon)."]}